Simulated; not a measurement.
{"material": "amorphous Si₆₁Al₁₅Mg₁₃B₁₁ oxynitride with 46% N", "nominal_atomic_percent": {"Al": 6.21, "B": 4.56, "Mg": 5.38, "N": 26.95, "O": 31.64, "Si": 25.26}, "how_its_cells_were_made": "The learned potential PET-MAD-S 1.6 cooled 6 melts of about 99 atoms (starting temperature 4100 to 4300 K) at 110 to 120 K/ps, with its pressure corrected to DFT's, to 45% of their starting temperature, and then to 300 K in a few ps. VASP, in r²SCAN+rVV10 without spin, then relaxed each glass's atoms and volume at 0 K. Springs kept the hot anions from pairing. So fast a quench leaves more disorder than a real glass has, and the composition may really crystallise or unmix.", "cell": "Number 2 of 6. One cell's values scatter about the glass's.", "atoms_in_the_cell": {"Al": 6, "B": 4, "Mg": 6, "N": 26, "O": 32, "Si": 25}, "structure": {"method": "A learned potential's quench, last relaxed in r²SCAN+rVV10 by our DFT code.", "cubic_cell_side_angstrom": 10.367, "positions_angstrom": {"Al": [[8.12, 5.27, 7.17], [8.37, 10.07, 2.97], [3.6, 1.54, 1.67], [1.08, 0.17, 1.8], [4.11, 8.83, 1.5], [1.85, 2.75, 5.32]], "B": [[9.41, 4.42, 2.21], [4.47, 1.86, 5.36], [1.98, 2.07, 0.26], [6.23, 3.35, 5.63]], "Mg": [[6.86, 2.71, 2.43], [9.97, 2.21, 1.7], [6.43, 8.27, 8.11], [10.15, 7.08, 3.82], [9.23, 4.19, 4.71], [4.2, 3.88, 7.65]], "N": [[1.77, 3.65, 6.96], [8.32, 8.43, 3.98], [9.52, 4.26, 0.76], [8.16, 1.93, 0.42], [3.18, 5.03, 3.31], [10.05, 0.48, 3.05], [1.65, 7.07, 3.12], [9.55, 5.65, 6.07], [1.15, 2.85, 9.7], [1.79, 5.1, 0.85], [1.75, 1.96, 1.72], [1.73, 6.7, 6.95], [5.28, 2.47, 6.42], [9.82, 1.99, 7.53], [5.32, 2.95, 9.13], [2.34, 9.33, 1.32], [7.58, 3.66, 6.1], [8.02, 9.6, 1.24], [10.32, 5.12, 3.02], [8.23, 4.06, 8.64], [3.21, 1.4, 10.25], [9.01, 0.37, 5.52], [7.43, 1.33, 7.78], [3.48, 2.57, 4.55], [2.21, 1.16, 7.71], [4.78, 2.97, 1.9]], "O": [[0.18, 2.71, 4.64], [4.31, 7.43, 2.49], [4.68, 5.11, 6.3], [6.84, 4.11, 0.73], [10.33, 0.43, 0.45], [4.82, 0.59, 5.0], [5.54, 8.66, 0.35], [6.79, 6.45, 7.3], [8.76, 9.88, 9.08], [2.97, 7.27, 10.22], [6.31, 6.6, 4.77], [0.12, 9.86, 7.44], [4.52, 0.12, 2.36], [10.22, 8.19, 5.58], [3.03, 5.13, 8.72], [9.53, 7.38, 7.99], [4.65, 7.63, 7.1], [6.94, 0.84, 3.31], [5.79, 8.92, 3.91], [2.56, 9.17, 6.35], [7.86, 9.08, 6.87], [4.84, 0.35, 8.26], [0.49, 5.22, 8.83], [8.55, 3.55, 2.88], [3.66, 7.24, 4.99], [4.57, 5.16, 0.31], [2.62, 9.36, 9.01], [7.85, 7.67, 9.85], [5.83, 3.65, 4.25], [1.35, 0.79, 5.34], [6.99, 7.23, 2.1], [0.35, 8.16, 10.11]], "Si": [[4.26, 3.7, 3.48], [6.8, 7.68, 3.67], [3.29, 0.49, 8.87], [1.52, 10.3, 6.77], [8.73, 0.38, 0.19], [5.53, 6.42, 6.23], [10.23, 1.09, 4.61], [5.78, 1.72, 8.01], [0.6, 4.39, 10.24], [1.04, 2.42, 8.04], [1.7, 5.17, 7.72], [3.25, 6.79, 3.49], [5.29, 3.69, 0.31], [8.94, 0.39, 7.37], [3.09, 7.67, 6.43], [1.95, 8.56, 10.27], [9.33, 8.27, 9.29], [8.76, 9.05, 5.51], [0.01, 6.95, 6.66], [1.56, 5.47, 2.54], [8.27, 2.79, 7.51], [5.53, 0.09, 3.66], [3.11, 5.67, 10.29], [7.04, 8.29, 0.84], [8.15, 3.55, 10.25]]}}, "density": {"method": "The volume that VASP's r²SCAN+rVV10 gave after the learned potential's quench.", "known_error": "It was 4% from the measured density (root mean square) in 45 oxide glasses and dense films.", "g_per_cm3": 2.87}, "thermal_conductivity": {"method": "Calculated by the harmonic theory of Allen and Feldman, in r²SCAN+rVV10 without spin, by our plane-wave PAW DFT code. That relaxed the cell's atoms again at its volume, to 0.003 eV/Å, and found its force constants by perturbation theory, at 500 eV and Γ. They were interpolated to 4×4×4 wavevectors, with the long-ranged forces of the Born charges. A mode's diffusivity sums its couplings to the others by the heat flux, and we gave that sum's delta function a Gaussian's standard deviation of 1.7 meV, which is four spacings of the lower half of the modes. The modes have Bose–Einstein statistics, and the structure is frozen at every temperature. Anharmonicity, the long free paths of sound waves, any electrons' heat and a film's interfaces are left out.", "known_error": "It usually reads low, and it failed its check on films. For about 55 bulk oxide glasses at room temperature, it gave a median 0.8 of the measured value, and 0.65 to 1.1 for eight in ten. About a quarter of those were measured as diffusivities, which we multiplied by our own heat capacities. For 19 oxide and nitride films the median was 0.8 too, but that range was 0.5 to 1.6, and it predicted the changes between one laboratory's films no better than assuming none. In–Zn and In–Ga–Zn oxides read 0.45 to 0.75, and no oxide of Hf or Zr could be checked. Other temperatures are nearly unchecked, and the cold values can be much lower still, as Si₃N₄'s was at 100 K.", "cautions": ["Some of these results are doubtful; see the notes after them."], "at_300_k_w_per_m_k": 1.18, "along_x_y_and_z_at_300_k_w_per_m_k": [1.29, 1.08, 1.17], "by_temperature_w_per_m_k": {"100 K": 0.478, "150 K": 0.739, "200 K": 0.932, "250 K": 1.07, "300 K": 1.18, "400 K": 1.32, "500 K": 1.41, "600 K": 1.47}, "notes_on_the_results": {"cautions": ["In this cell, halving or doubling the Gaussian changes the value at 100 K by 10%."]}}, "dielectric_response": {"method": "Perturbation theory in r²SCAN+rVV10 by our DFT code, on a shifted 2×2×2 mesh, with the ions' part from the harmonic modes at Γ. One soft mode can dominate that part in a cell.", "known_error": "These weren't themselves checked against measurements. In 356 oxide cells both constants were a median 2% above those of a method in VASP, whose static constant erred by about 25% against measured oxides. That one was 1.6 to 1.8 times too high for five of nine films with much La or Zr, and only 0.4 to 0.6 of the four highest measured constants, those of Nb₂O₅, SrTa₂O₆, LaLuO₃ and a bismuth borate.", "electronic_dielectric_constant": 3.21, "static_dielectric_constant": 8.23, "mean_born_charges_e": {"Al": 2.71, "B": 2.02, "Mg": 2.09, "N": -2.22, "O": -1.88, "Si": 3.24}}, "run_times": ["r²SCAN+rVV10 relaxation, perturbation theory with a field and Allen–Feldman sums in our DFT code (99 atoms): 359 s on 16 vCPUs (AMD EPYC)."]}